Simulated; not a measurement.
{"formula": "TmH2Cl", "space_group": "R-3m", "property": "relaxed structure and formation energy", "method": {"name": "r²SCAN+rVV10", "program": "our DFT code", "known_error": "On layered crystals in our tests, it missed measured formation enthalpies by 0.08 eV per atom and volumes by 1.9% on average. Its competing phases and elements may have used any of our builds. Put on one zero, their energies agreed within 0.13 meV per atom in nine of ten, but about one magnetic run in fifty ended in another state."}, "notes": ["A learned potential took the relaxation's first steps, and DFT finished it. No distortion of lower symmetry was looked for, except any that an order of spins or orbitals brings, so the crystal may be unstable against one.", "The hull is built from a list of measured and predicted phases of these elements, in the same method. Most of those were relaxed by a learned potential and then loosely by DFT, which in a few left the potential's cell as it was.", "The formation energy leaves out zero-point energy, which matters with so much hydrogen.", "A label such as H1 counts that element's sites, in the structure's order.", "The formation energy is relative to hcp Tm (taken without spin, though weak 5d moments would lower that metal by about 25 meV per atom in r²SCAN with 4f frozen), H₂ molecules and Cl₂ molecules.", "Our list of phases has no other structure of this formula, so none was compared.", "Tm is calculated as trivalent, with its 4f electrons held in the core, so their moment and levels are left out. Its PAW file is pslibrary's, regenerated with an added f projector that was set by agreement with VASP.", "Holding 4f in the core leaves false steps in formation energy from one lanthanide to the next. The energy above the hull mostly cancels these steps. A frozen 4f shell overstates the lanthanides' contraction. In our r²SCAN tests against measured cells, insulators' volumes were typically 2% too large with Pr or Nd and 1 to 2% too small with Dy to Tm, against 0.5% too large with Y, La or Lu. Tm's empty 4f level may really lie below the conduction band, and narrow the gap.", "The gap in r²SCAN+rVV10 is usually too narrow, unless a real 4f level lies inside it."], "values": {"formation_energy_eV_per_atom": -1.457, "energy_above_hull_meV_per_atom": 0, "band_gap_eV": 2.07, "gap_is_direct": false, "least_direct_gap_eV": 2.33, "density_g_per_cm3": 6.32, "volume_Å3_per_atom": 13.55, "magnetic_order_without_4f_moments": "none", "dimensions_of_bonding": 2, "is_polar": false, "nearest_neighbours_Å": {"Tm–H": 2.09, "Tm–Cl": 2.72}, "neighbours": {"Tm": "7 H (3 at 2.09, 1 at 2.15 and 3 at 2.30 Å) and 3 Cl at 2.72 Å", "H1": "4 Tm (1 at 2.15 and 3 at 2.30 Å)", "H2": "3 Tm at 2.09 Å", "Cl": "3 Tm at 2.72 Å"}, "shortest_distances_of_other_pairs_Å": {"Tm–Tm": 3.6}, "lowest_mixture_of_other_formulas": [{"formula": "TmH3", "space_group": "P-3c1", "share_of_atoms": 0.5, "formation_energy_eV_per_atom": -0.756, "structure_is_from": "the Materials Project"}, {"formula": "TmHCl2", "space_group": "P6_3/mmc", "share_of_atoms": 0.5, "formation_energy_eV_per_atom": -2.117, "structure_is_from": "OQMD"}], "energy_above_that_mixture_meV_per_atom": -21}, "structure": {"cell": {"a": 3.604, "c": 28.926}, "sites": [["Tm", "6c", 0, 0, 0.1124], ["H", "6c", 0, 0, 0.1867], ["H", "6c", 0, 0, 0.4531], ["Cl", "6c", 0, 0, 0.2814]], "relaxed_in": "r²SCAN+rVV10", "before_relaxation": {"source": "a guess, made by putting other elements into another crystal's structure, and relaxing or resizing it with learned potentials", "space_group": "R-3m", "cell": {"a": 3.641, "c": 30.718}, "sites": [["Tm", "6c", 0, 0, 0.1152], ["H", "6c", 0, 0, 0.1853], ["H", "6c", 0, 0, 0.4559], ["Cl", "6c", 0, 0, 0.2745]]}}, "notes_on_the_results": {"notes": ["Through its 7 H and 3 Cl, Tm shares faces with 6 Tm, and edges with 3 Tm.", "The strongest bonds, judged by their lengths, form layers, and the shortest contact between those is Cl–Cl at 3.66 Å.", "No moments survive from a start with parallel spins.", "The band gap is indirect, from Γ to a point near k = (0.1, 0.1, 0). The least direct gap lies at the zone-boundary point k = (0, 0, 1.5). Here k is in the reciprocal axes of the conventional cell."]}, "run_times": {"relaxation_and_ground_state": ["The learned potential PET-OMat, first guess at the structure, which DFT may not use (8 atoms): 6 s on 4 vCPUs (AMD EPYC).", "Our DFT code, r²SCAN+rVV10 single point (8 atoms, 100 k-points, spin-polarised): 10 s on 4 vCPUs (Intel Xeon).", "Our DFT code, r²SCAN+rVV10 relaxation (8 atoms, 100 k-points, 7 steps): 13 s on 4 vCPUs (Intel Xeon).", "Our DFT code, r²SCAN+rVV10 relaxation (8 atoms, 432 k-points, 2 steps): 5 s on 16 vCPUs (Intel Xeon).", "Our DFT code, r²SCAN+rVV10 single point with band energies, 2 runs (8 atoms, 100 k-points): 7 s (bands at 28 k-points) and 10 s (bands at 81 k-points) on 4 vCPUs (Intel Xeon).", "Together these used 4.4 vCPU-minutes."]}}